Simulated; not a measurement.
{"formula": "CsRbFe2Cl8", "space_group": "C2/m", "property": "band gap", "method": {"name": "HSE06, without phonons or spin–orbit coupling", "program": "dft", "known_error": "In our tests on 44 magnetic insulators of 3d metals, HSE06 missed the measured gap, mostly an edge of absorption, by 0.7 eV on average, and was usually too wide."}, "notes": ["Whether the gap is direct is judged in the zone of the magnetic cell, which is twice as large as the crystal's primitive cell and folds its bands.", "Excitations within a partly filled d shell can absorb light far below this gap.", "The remaining notes are on the crystal's structure and ground state.", "r²SCAN+U+rVV10 can choose the wrong magnetic order, or give one to a crystal that really has none."], "caution": "The crystal's structure or ground state is in some doubt; see the notes after the results.", "values": {"band_gap_eV": 3.65, "gap_type": "indirect", "least_direct_gap_eV": 3.71, "sizes_of_the_largest_moments_within_atomic_spheres_μB": {"Fe": 3.94, "Cl": 0.14}}, "structure": {"cell": {"a": 9.98, "b": 7.14, "c": 10.941, "beta": 92.08}, "sites": [["Cs", "2a", 0, 0, 0], ["Rb", "2c", 0, 0, 0.5], ["Fe", "4i", 0.4526, 0, 0.7416], ["Cl", "4i", 0.3328, 0, 0.5679], ["Cl", "4i", 0.3425, 0, 0.9135], ["Cl", "8j", 0.0851, 0.2521, 0.7433]], "relaxed_in": "r²SCAN+U+rVV10 (U = 2.5 eV on Fe)", "starting_structure": "a calculated one from the Alexandria database"}, "ground_state": {"method": "r²SCAN+U+rVV10", "program": "dft", "energy_above_hull_meV_per_atom": 33, "band_gap_eV": 2.77, "magnetic_order": "antiferromagnetic"}, "notes_on_the_results": {"notes": ["The remaining notes are on the crystal's structure and ground state.", "The crystal's relaxation moved far from the starting structure."]}, "run_times": {"this_property": ["HSE06 single point with band energies (24 atoms, 12 k-points, bands at 6 k-points, spin-polarised): 2.3 min on 32 vCPUs (Intel Xeon)."]}}